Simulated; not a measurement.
{"reaction": "[Hf(HO₂)(O₂)(OH)₃(H₂O)]²⁻ + H₂O₂ ⇌ [Hf(HO₂)₂(O₂)(OH)₂]²⁻ + 2 H₂O", "what": "Exchange of hydroxide, oxide or water for H₂O₂, to give Hf(IV) with 3 × peroxide, at a net charge of −2", "ligand": {"name": "peroxide", "as_a_neutral_molecule": "H₂O₂", "SMILES_without_its_movable_protons,_and_with_its_donors_numbered": "[O-:1][O-:2]"}, "about": "An equilibrium in water at 25 °C and infinite dilution, of the sort that decides what wet etches, cleans and polishes dissolve and keep in solution. A complex here has one central atom, and is given in its lowest form found, with whatever number of bound waters that has. Ions and ligands are crossed to fill series, so many of these species would really precipitate, polymerise or react further, or form too slowly to be seen, and none of that is considered.", "series": ["Exchange of hydroxide, oxide or water for H₂O₂, to give M(IV) with 3 × peroxide, at a net charge of −2", "Exchange of hydroxide, oxide or water for L, with a charge of 0, to give Hf(IV) with 3 × L, at a net charge of −2", "Exchange of hydroxide, oxide or water for H₂O₂, to give Hf(IV) with n × peroxide, at a net charge of −2", "Exchange of hydroxide, oxide or water for H₂O₂, to give Hf(IV) with 3 × peroxide, at a net charge of q"], "method": {"solvent": "There are two models of the water, both inside a continuum. The fuller one gives each solute 12 explicit outer waters, beyond any that are bound to its centre. The other has no outer waters. The continuum has no hydrogen bonds, and hydrates small or highly charged ions too weakly, so without outer waters a reaction that neutralises charge is often too favourable by many powers of ten.", "structures": "The learned potential OrbMol-v2, with a cheap continuum and corrections from DFT, searched the number of bound waters, the donors, the protons' places, the shape and the conformation. The lowest forms were then relaxed in B3LYP-D4 by PySCF, in C-PCM water with SMD's radii, with def2-SVP on H to F, def2-TZVP on heavier atoms (less the main groups' f functions), and diffuse functions on N, chalcogens and halogens. They were ranked by their free energy in ωB97M-V, the main method, less 8 kJ/mol for each bound water, which is our estimate of its gain from outer waters. The lowest was given outer waters, as were any close second and any likely form with one or two more bound waters, which may last only among outer ones. The lowest of those was then taken, by that method and the potential's vibrations, or by DFT's own where those were in doubt. It's used in every method. The model with no outer waters uses the form from which that cluster was begun, which needn't be its own lowest. Except under its clusters, a species is described below as it is with no outer waters.", "outer_waters": "The learned potential searched about 250 arrangements of the outer waters on that form, and B3LYP-D4 relaxed the whole of the likeliest cluster in which the solute keeps its protons and ligands. Its vibrations are from one-sided differences of DFT's forces, less the potential's estimate of their anharmonic error. A solute X has the chemical potential of X(H₂O)₁₂, less that of (H₂O)₁₂ at a twelfth of the liquid's concentration. One minimum so stands for the liquid's many arrangements. Bound waters may come off as it relaxes, which leaves more than 12 outer ones, and those further ones are subtracted at water's own chemical potential. The solute's conformation isn't searched again among the waters, so it may keep an inner hydrogen bond that they would really open. A free ligand, or an ion with only water's ligands, usually has the mean of two or three independent searches. Any CCSD(T) value with outer waters is ωB97M-V's, plus what CCSD(T) changes in the reaction without them, in which each proton is for this counted as H₃O⁺ less H₂O. There is none if a species has another form among the waters.", "free_energies": "All methods share the terms for nuclear motion: a rigid rotor with B3LYP-D4's unscaled harmonic vibrations, from differences of its forces, with Grimme's free-rotor entropy for modes under about 100 cm⁻¹. Small imaginary wavenumbers, which waters' nearly free turns often give, count as real. The terms include the spin's multiplicity and the symmetry number, which for a complex and its clusters is that of its donors on the nearest ideal polyhedron, halved if it's chiral and its ligand isn't. A linear complex has the whole molecule's, if that is larger. Other forms, conformers and orbital degeneracy aren't counted. Solutes are at 1 mol/L, and water is the pure liquid.", "stand_ins": "So it searched again, with a closed-shell element standing in for the centre, for the forms and outer waters of [Hf(HO₂)(O₂)(OH)₃(H₂O)]²⁻, and for the forms and outer waters of [Hf(HO₂)₂(O₂)(OH)₂]²⁻. DFT relaxed both results with the real element, and the second was taken if it was clearly lower or a new form.", "energies": "Final energies are single points by PySCF, in the def2-TZVPD basis with density fitting, in SMD's continuum of water at 25 °C, with SMD18's radii for Br and I and at least 2 Å for each metal. Elements past Kr have def2's scalar-relativistic core potentials, and there is no other relativity, no spin–orbit coupling and no counterpoise correction. The second continuum is C-PCM, with 1.2 times the van der Waals radii (1.32 Å for H, and at least 2.4 Å for metals) and no surface tensions. The values in a vacuum are on the same structures. There most ions with two or more negative charges don't bind their last electrons, which only the basis holds in. CCSD(T) is a composite estimate of its basis limit in a vacuum, with ωB97M-V's solvation energy added: Hartree–Fock in quadruple zeta, MP2's correlation extrapolated from triple and quadruple zeta (both by PySCF), and Psi4's DLPNO-CCSD(T) less its local MP2 in triple zeta, with its normal cut-offs, but for a tight one on pairs and looser ones on triples. The bases are jun-cc-pV(n+d)Z for H, B to F and Al to Cl, cc-pwCVnZ for the d block, and aug-cc-pwCVnZ less its highest diffuse shell for the heavier p block, with core potentials from Cu on. The d block's outer cores and the heavier p block's d shells are correlated, and other cores are frozen. On 14 small reactions of ours, the local approximation was 0.014 eV (0.6% of their mean size) from canonical CCSD(T) on average, and at most 0.04 eV (3%), and bound every complex a little too weakly.", "water": "With outer waters, a water molecule's chemical potential is the step from (H₂O)₁₂ to (H₂O)₁₃, by the means of about 16 searches of each. Without them, it's that of one molecule in the continuum, at 55.34 mol/L.", "properties": "Charges, spins and Wiberg's bond orders are of ωB97M-V's orbitals in SMD, in intrinsic atomic orbitals that are built on the free atoms' Hartree–Fock orbitals. The frontier levels are that calculation's too, where the lowest empty one is often a diffuse state, and the dipole is about the centre of mass.", "tests": "Of 464 species that were searched again with twice the starts, 13 came out over 14 kJ/mol lower with outer waters, which is 2.5 powers of ten in a constant, and 13 as much higher. The largest fall was 25 kJ/mol. Of 925 searches of outer waters on ions that had several, 1 ended over 25 kJ/mol above their middle one, or the lower of two. Such a stray is left out, but wouldn't be noticed in a complex with a ligand, which nearly always has only one. In 189 reactions with no outer waters, ωB97M-V/def2-QZVPPD was 2.9 kJ/mol from the main method on average (4.2% of their free energies' mean size). In 189 reactions with no outer waters, ωB97M-V by Psi4 was 0.9 kJ/mol from the main method on average (1.3% of their free energies' mean size).", "runs": "The runs below include those on rival forms, whose warnings needn't apply to the forms that are used."}, "results": [{"model": "with 12 outer waters", "equation": "[Hf(HO₂)(O₂)(OH)₃(H₂O)]²⁻ + H₂O₂ ⇌ [Hf(HO₂)₂(O₂)(OH)₂]²⁻ + 2 H₂O", "known_error": "We found too few measured constants of this sort to check it. As a rough guide, this is the check of our binding constants. Against 553 binding constants that were measured, or follow from measured constants, ωB97M-V's values with 12 outer waters were 2.5 powers of ten off on average (50% of their mean size), with a mean error of +1.8.", "scatter": "Independent searches of one solute's outer waters scatter by about 6 kJ/mol, which here is a standard deviation of about 1.5 in the value.", "log₁₀ K of exchange": {"ωB97M-V": 1.8, "PBE0-D3(BJ)": 3.9, "r²SCAN-D4": 3.3, "CCSD(T)": 3.1}, "agreement": "The 4 methods agree in sign, and span 2.1, or 117% of ωB97M-V's value. They share the structures and the model of the water, whose errors aren't in that spread."}, {"model": "with no outer waters", "equation": "[Hf(HO₂)(O₂)(OH)₃(H₂O)]²⁻ + H₂O₂ ⇌ [Hf(HO₂)₂(O₂)(OH)₂]²⁻ + 2 H₂O", "known_error": "We found too few measured constants of this sort to check it. As a rough guide, this is the check of our binding constants. Against 553 binding constants that were measured, or follow from measured constants, ωB97M-V's values with no outer waters were 9.3 powers of ten off on average (185% of their mean size), with a mean error of +9.3.", "log₁₀ K of exchange": {"ωB97M-V": 3.3, "PBE0-D3(BJ)": 4.0, "r²SCAN-D4": 3.8, "LC-ωPBE-D3(BJ)": 3.6, "CCSD(T)": 4.6}, "agreement": "The 5 methods agree in sign, and span 1.3, or 39% of ωB97M-V's value. They share the structures and the model of the water, whose errors aren't in that spread.", "in_another_continuum": {"ωB97M-V in C-PCM": 3.9}}], "free_energy's_parts_kJ_per_mol": {"ωB97M-V energy in a vacuum": -15.8, "ωB97M-V SMD solvation": 16.9, "B3LYP-D4 nuclear motion, with spin and symmetry": -19.7, "total with no outer waters": -18.7, "ωB97M-V change to the model with outer waters": 8.3, "total with 12 outer waters": -10.4}, "species": [{"species": "[Hf(HO₂)(O₂)(OH)₃(H₂O)]²⁻", "spin": "singlet", "coordination_number": 7, "shape": "distorted pentagonal bipyramidal", "opposite_each_other": ["H₂O and O of O₂", "H₂O and O of O₂", "OH and OH"], "bonds_to_the_centre": [{"donor": "O of O₂", "B3LYP-D4_lengths_Å": [2.075, 2.085], "ωB97M-V_bond_orders": [0.63, 0.59]}, {"donor": "O of HO₂", "B3LYP-D4_lengths_Å": [2.222], "ωB97M-V_bond_orders": [0.46]}, {"donor": "OH", "B3LYP-D4_lengths_Å": [2.088, 2.11, 2.14], "ωB97M-V_bond_orders": [0.67, 0.62, 0.56]}, {"donor": "H₂O", "B3LYP-D4_lengths_Å": [2.425], "ωB97M-V_bond_orders": [0.25]}], "ωB97M-V_charges_e": {"Hf": 1.6, "HO₂": -0.73, "O₂": -1.23, "OH, on average": -0.58, "H₂O": 0.1}, "the_ligands'_movable_protons_are_on": {"O": 1}, "most_positive_proton": {"on": "O", "ωB97M-V_charge_e": 0.421, "B3LYP-D4_bond_length_Å": 0.97}, "ωB97M-V_levels_eV": {"highest filled": -8.416, "lowest empty": 0.911}, "ωB97M-V_dipole_D": 11.68, "ωB97M-V_SMD_solvation_energy_kJ_per_mol": -933.1, "CCSD_T1_diagnostic": 0.0176, "B3LYP-D4_zero_point_energy_kJ_per_mol": 216.7, "symmetry_number": 1, "searched": {"relaxations by the learned potential": 1056, "constitutions ranked by DFT": 122, "forms that DFT began to relax": 35}, "other_forms": [{"form": "[Hf(HO₂)₂(OH)₄]²⁻", "spin": "singlet", "shape": "octahedral", "donors": {"O of HO₂": 2, "OH": 4}, "the_ligands'_movable_protons_are_on": {"O": 2}, "free_energy_above_it_with_no_outer_waters_kJ_per_mol": {"ωB97M-V": 1.4, "PBE0-D3(BJ)": -0.6, "r²SCAN-D4": 5.7, "LC-ωPBE-D3(BJ)": -2.7}}, {"form": "[Hf(HO₂)(O₂)(OH)₃]²⁻", "spin": "singlet", "shape": "trigonal prismatic", "donors": {"O of HO₂": 1, "O of O₂": 2, "OH": 3}, "the_ligands'_movable_protons_are_on": {"O": 1}, "free_energy_above_it_with_no_outer_waters_kJ_per_mol": {"ωB97M-V": -3.5, "PBE0-D3(BJ)": -10.4, "r²SCAN-D4": -2.0, "LC-ωPBE-D3(BJ)": -9.1}}], "forms_compared_with_outer_waters": {"about": "Each is from its own search, and as DFT left it. Their free energies are by ωB97M-V and the learned potential's vibrations, and are unsure by about 10 kJ/mol. ", "forms": [{"form": "[Hf(HO₂)(O₂)(OH)₃(H₂O)]²⁻", "spin": "singlet", "shape": "pentagonal bipyramidal", "donors": {"O of HO₂": 1, "O of O₂": 2, "OH": 3, "H₂O": 1}, "the_ligands'_movable_protons_are_on": {"O": 1}, "free_energy_kJ_per_mol": 0}, {"form": "[Hf(HO₂)₂(OH)₄]²⁻", "spin": "singlet", "shape": "octahedral", "donors": {"O of HO₂": 2, "OH": 4}, "the_ligands'_movable_protons_are_on": {"O": 2}, "free_energy_kJ_per_mol": 37}]}, "its_clusters_with_outer_waters": [{"hydrogen_bonds_given_to_the_outer_waters": 4, "hydrogen_bonds_taken_from_them": 11, "ωB97M-V_charge_on_them_e": -0.73, "B3LYP-D4_bonds_to_the_centre_Å": {"O of O₂": [2.1, 2.104], "O of HO₂": [2.205], "OH": [2.11, 2.116, 2.128], "H₂O": [2.366]}, "ωB97M-V_chemical_potential_less_that_with_no_outer_waters_kJ_per_mol": -50.4}]}, {"species": "H₂O₂", "spin": "singlet", "the_ligands'_movable_protons_are_on": {"O": 2}, "most_positive_proton": {"on": "O", "ωB97M-V_charge_e": 0.427, "B3LYP-D4_bond_length_Å": 0.975}, "ωB97M-V_most_negative_donor's_charge_e": -0.43, "ωB97M-V_levels_eV": {"highest filled": -11.226, "lowest empty": 1.436}, "ωB97M-V_dipole_D": 2.77, "ωB97M-V_SMD_solvation_energy_kJ_per_mol": -37.8, "CCSD_T1_diagnostic": 0.012, "B3LYP-D4_zero_point_energy_kJ_per_mol": 68.7, "symmetry_number": 2, "searched": {"relaxations by the learned potential": 88, "constitutions ranked by DFT": 1, "forms that DFT began to relax": 1}, "its_clusters_with_outer_waters": [{"hydrogen_bonds_given_to_the_outer_waters": 2, "hydrogen_bonds_taken_from_them": 3, "ωB97M-V_charge_on_them_e": 0.06, "ωB97M-V_chemical_potential_less_that_with_no_outer_waters_kJ_per_mol": 17.4}, {"hydrogen_bonds_given_to_the_outer_waters": 2, "hydrogen_bonds_taken_from_them": 3, "ωB97M-V_charge_on_them_e": 0.05, "ωB97M-V_chemical_potential_less_that_with_no_outer_waters_kJ_per_mol": 14.0}, {"hydrogen_bonds_given_to_the_outer_waters": 2, "hydrogen_bonds_taken_from_them": 3, "ωB97M-V_charge_on_them_e": 0.04, "ωB97M-V_chemical_potential_less_that_with_no_outer_waters_kJ_per_mol": 11.1}]}, {"species": "[Hf(HO₂)₂(O₂)(OH)₂]²⁻", "spin": "singlet", "coordination_number": 7, "shape": "distorted pentagonal bipyramidal", "opposite_each_other": ["O of HO₂ and OH", "O of O₂ and OH of HO₂"], "bonds_to_the_centre": [{"donor": "O of O₂", "B3LYP-D4_lengths_Å": [2.067, 2.071], "ωB97M-V_bond_orders": [0.63, 0.61]}, {"donor": "O of HO₂", "B3LYP-D4_lengths_Å": [2.138, 2.159], "ωB97M-V_bond_orders": [0.51, 0.54]}, {"donor": "OH of HO₂", "B3LYP-D4_lengths_Å": [2.419], "ωB97M-V_bond_orders": [0.21]}, {"donor": "OH", "B3LYP-D4_lengths_Å": [2.07, 2.125], "ωB97M-V_bond_orders": [0.7, 0.57]}], "ωB97M-V_charges_e": {"Hf": 1.62, "HO₂, on average": -0.64, "O₂": -1.22, "OH, on average": -0.56}, "the_ligands'_movable_protons_are_on": {"O, bound to the centre": 1, "O": 1}, "most_positive_proton": {"on": "O", "ωB97M-V_charge_e": 0.421, "B3LYP-D4_bond_length_Å": 0.975}, "ωB97M-V_levels_eV": {"highest filled": -8.584, "lowest empty": 0.922}, "ωB97M-V_dipole_D": 8.32, "ωB97M-V_SMD_solvation_energy_kJ_per_mol": -892.4, "CCSD_T1_diagnostic": 0.0182, "B3LYP-D4_zero_point_energy_kJ_per_mol": 163.0, "symmetry_number": 0.5, "searched": {"relaxations by the learned potential": 1320, "constitutions ranked by DFT": 147, "forms that DFT began to relax": 38}, "other_forms": [{"form": "[Hf(HO₂)₃(OH)₃]²⁻", "spin": "singlet", "shape": "pentagonal bipyramidal", "donors": {"O of HO₂": 3, "OH of HO₂": 1, "OH": 3}, "the_ligands'_movable_protons_are_on": {"O": 2, "O, bound to the centre": 1}, "free_energy_above_it_with_no_outer_waters_kJ_per_mol": {"ωB97M-V": 13.5, "PBE0-D3(BJ)": 17.9, "r²SCAN-D4": 15.6, "LC-ωPBE-D3(BJ)": 15.2}}, {"form": "[Hf(HO₂)(O₂)₂(OH)]²⁻", "spin": "singlet", "shape": "pentagonal bipyramidal", "donors": {"O of HO₂": 1, "OH of HO₂": 1, "O of O₂": 4, "OH": 1}, "the_ligands'_movable_protons_are_on": {"O, bound to the centre": 1}, "free_energy_above_it_with_no_outer_waters_kJ_per_mol": {"ωB97M-V": -0.3, "PBE0-D3(BJ)": -3.9, "r²SCAN-D4": -1.5, "LC-ωPBE-D3(BJ)": -1.4}}], "B3LYP-D4_harmonic_wavenumbers_cm⁻¹": "58 85 100 117 129 135 154 164 179 184 221 244 281 316 396 420 436 442 470 487 507 520 526 703 848 882 924 1276 1462 3207 3700 3829 3845", "B3LYP-D4_atoms_Å": "Hf 0.000 0.000 0.000; O -0.307 0.346 2.375; O -0.535 -0.999 1.813; O -2.103 0.490 0.032; O -2.495 1.663 -0.751; O 0.106 -0.668 -1.953; O -0.046 -1.819 -0.989; O 0.074 2.046 -0.569; O 2.015 0.024 0.475; H -1.210 0.672 2.547; H -1.602 2.093 -0.866; H 0.662 2.304 -1.293; H 2.485 0.842 0.681", "forms_compared_with_outer_waters": {"about": "Each is from its own search, and as DFT left it. Their free energies are by ωB97M-V and the learned potential's vibrations, and are unsure by about 10 kJ/mol. ", "forms": [{"form": "[Hf(HO₂)₂(O₂)(OH)₂]²⁻", "spin": "singlet", "shape": "pentagonal bipyramidal", "donors": {"OH of HO₂": 1, "O of HO₂": 2, "O of O₂": 2, "OH": 2}, "the_ligands'_movable_protons_are_on": {"O, bound to the centre": 1, "O": 1}, "free_energy_kJ_per_mol": 0}, {"form": "[Hf(HO₂)₃(OH)₃]²⁻", "spin": "singlet", "shape": "pentagonal bipyramidal", "donors": {"O of HO₂": 3, "OH of HO₂": 1, "OH": 3}, "the_ligands'_movable_protons_are_on": {"O": 2, "O, bound to the centre": 1}, "free_energy_kJ_per_mol": 8}]}, "its_clusters_with_outer_waters": [{"hydrogen_bonds_given_to_the_outer_waters": 2, "hydrogen_bonds_taken_from_them": 11, "ωB97M-V_charge_on_them_e": -0.66, "B3LYP-D4_bonds_to_the_centre_Å": {"O of O₂": [2.092, 2.092], "O of HO₂": [2.119, 2.19], "OH of HO₂": [2.331], "OH": [2.093, 2.101]}, "ωB97M-V_chemical_potential_less_that_with_no_outer_waters_kJ_per_mol": -46.0}], "the_first_cluster's_B3LYP-D4_atoms_Å": "Hf 0.000 0.000 0.000; O -0.787 0.633 2.101; O -1.269 -0.651 1.567; O -1.902 0.776 -0.759; O -1.763 1.801 -1.785; O 0.576 -0.894 -1.801; O -0.038 -1.899 -0.877; O 0.558 1.928 -0.620; O 1.799 -0.274 1.034; H -1.570 1.257 1.977; H -0.829 2.102 -1.599; H 1.435 2.060 -1.039; H 2.003 0.370 1.728; O -2.417 0.567 -4.208; H -1.802 -0.202 -4.256; H -2.120 1.054 -3.407; O 2.361 -2.671 2.066; H 3.197 -2.624 2.552; H 2.208 -1.755 1.695; O 2.958 -2.113 -2.317; H 2.104 -1.617 -2.231; H 2.806 -2.867 -1.710; O 3.115 2.121 -1.812; H 3.659 2.856 -1.491; H 3.507 1.310 -1.396; O -2.685 2.302 1.334; H -2.033 3.028 1.185; H -2.595 1.761 0.507; O -0.696 -1.624 -4.096; H -0.167 -1.293 -3.327; H -1.307 -2.254 -3.659; O 1.802 -3.869 -0.401; H 2.132 -3.593 0.481; H 1.094 -3.201 -0.584; O -3.835 -0.687 -2.002; H -3.626 -0.355 -2.898; H -3.181 -0.192 -1.445; O 3.988 -0.171 -0.603; H 3.227 -0.212 0.031; H 3.772 -0.883 -1.250; O -0.506 3.956 0.798; H -0.662 4.685 0.179; H -0.062 3.246 0.255; O -0.231 -2.618 3.231; H -0.607 -1.912 2.655; H 0.694 -2.707 2.921; O -2.236 -2.996 -2.096; H -2.888 -2.259 -2.053; H -1.452 -2.634 -1.614"}], "run_times": ["a search by a learned potential (OrbMol-v2, with a cheap continuum), with single points by B3LYP-D4 in C-PCM water in PySCF, 3 runs (3 to 18 atoms): 18 to 207 s each on 8 vCPUs (AMD EPYC, Intel Xeon).", "relaxation of the likeliest forms by B3LYP-D4 in C-PCM water, in PySCF, 12 runs (12 to 19 atoms): 68 to 571 s each on 8 vCPUs (AMD EPYC, Intel Xeon).", "a search by a learned potential (OrbMol-v2, with a cheap continuum), with single points and forces by B3LYP-D4 in C-PCM water in PySCF, 2 runs (21 atoms): 393 to 399 s each on 8 vCPUs (AMD EPYC).", "a search by a learned potential (OrbMol-v2, with a cheap continuum and a closed-shell stand-in for the centre), with single points by B3LYP-D4 in C-PCM water in PySCF (18 atoms): 263 s on 8 vCPUs (AMD EPYC).", "a search by a learned potential (OrbMol-v2, with a cheap continuum and a closed-shell stand-in for the centre), with single points and forces by B3LYP-D4 in C-PCM water in PySCF, 2 runs (21 atoms): 337 to 523 s each on 8 vCPUs (AMD EPYC, Intel Xeon).", "relaxation of the likeliest forms by B3LYP-D4 in C-PCM water, in PySCF, 2 runs (3 to 4 atoms): 17 to 22 s each on 4 vCPUs (AMD EPYC).", "vibrations by B3LYP-D4 in C-PCM water, in PySCF, 3 runs (3 to 10 atoms): 5 to 323 s each on 4 vCPUs (AMD EPYC, Intel Xeon).", "def2-TZVPD single points in PySCF, in four functionals in SMD water, and in ωB97M-V also in C-PCM and a vacuum, 24 runs (3 to 19 atoms): 11 to 605 s each on 4 vCPUs (AMD EPYC, Intel Xeon).", "vibrations by B3LYP-D4 in C-PCM water, in PySCF, 5 runs (12 to 16 atoms): 106 to 326 s each on 16 vCPUs (AMD EPYC).", "a search for forms with more bound waters by a learned potential (OrbMol-v2, with a cheap continuum), with single points by B3LYP-D4 in C-PCM water in PySCF, 2 runs (18 to 19 atoms): 42 to 55 s each on 8 vCPUs (AMD EPYC, Intel Xeon).", "a search of outer waters by a learned potential (OrbMol-v2, with a cheap continuum), 7 runs (40 to 52 atoms): 534 to 1,081 s each on 32 vCPUs (AMD EPYC, Intel Xeon).", "relaxation with outer waters by B3LYP-D4 in C-PCM water, in PySCF, 11 runs (40 to 52 atoms): 251 to 1,173 s each on 16 vCPUs (AMD EPYC, Intel Xeon).", "a search of outer waters by a learned potential (OrbMol-v2, with a cheap continuum), with a closed-shell stand-in for the centre, 4 runs (49 to 52 atoms): 1,205 to 1,611 s each on 32 vCPUs (AMD EPYC).", "def2-TZVPD single points in PySCF, in three functionals in SMD water, 3 runs (49 to 51 atoms): 776 to 1,208 s each on 16 vCPUs (AMD EPYC).", "vibrations with outer waters by B3LYP-D4 in C-PCM water, in PySCF, 7 runs (40 to 51 atoms): 796 to 2,331 s each on 32 vCPUs (AMD EPYC, Intel Xeon).", "def2-TZVPD single points in PySCF, in three functionals in SMD water, 3 runs (40 atoms): 822 to 1,223 s each on 8 vCPUs (AMD EPYC).", "a search by a learned potential (OrbMol-v2, with a cheap continuum), with single points by B3LYP-D4 in C-PCM water in PySCF (19 atoms): 306 s on 16 vCPUs (AMD EPYC).", "a search by a learned potential (OrbMol-v2, with a cheap continuum), with single points and forces by B3LYP-D4 in C-PCM water in PySCF, 2 runs (19 to 22 atoms): 260 to 526 s each on 16 vCPUs (Intel Xeon).", "a search by a learned potential (OrbMol-v2, with a cheap continuum and a closed-shell stand-in for the centre), with single points by B3LYP-D4 in C-PCM water in PySCF (19 atoms): 206 s on 16 vCPUs (AMD EPYC).", "a search by a learned potential (OrbMol-v2, with a cheap continuum and a closed-shell stand-in for the centre), with single points and forces by B3LYP-D4 in C-PCM water in PySCF, 2 runs (19 to 22 atoms): 222 to 455 s each on 16 vCPUs (AMD EPYC).", "def2-TZVPD single points in PySCF, in three functionals in SMD water (52 atoms): 760 s on 32 vCPUs (AMD EPYC)."]}